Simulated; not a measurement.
{"series": "on α-cristobalite SiO₂(101) with 4.9 single silanols per nm²: M(dmap)₂ binds at O–H and loses dmap as Hdmap", "what_changes": "the central atom M", "about": "These values are gathered from the members' own records, and the series may have further members that aren't given here. A pair of members is compared in the methods that have both. The methods disagree on it if two put it in opposite orders, each by more than any stated margin, and it's otherwise too close to tell if one is within that margin. Signs are counted likewise. A percentage is null where the mean size is within the margin. Agreement between methods doesn't show that they're right.", "quantities": [{"quantity": "the barrier from the lowest earlier minimum on the surface to the saddle, in eV", "methods_and_checks": ["Plane-wave PAW DFT on slabs in the DFT code, with no zero-point terms. A learned potential proposed the structures, r²SCAN+rVV10 converged them, and any other method is a single point on those. This sort of step missed our check against measurements. Against 4 measured apparent activation energies, of silanes with silica's OH and of water with Al–CH₃, with zero-point terms added, r²SCAN+rVV10 was off by 0.27 eV on average (31% of their mean size), and too low in 2. On the same structures the error was 0.26 eV (30%) in HSE06-D3(BJ), 0.28 eV (33%) in rev-vdW-DF2, 0.48 eV (56%) in RPBE. Of 5 differences over 0.3 eV between those cases, r²SCAN+rVV10 had the right sign in 3, and was off by 0.45 eV (55%) on average. One reference was measured in supercritical CO₂, and one is our slope through two measured rates. No barrier of a metal precursor, or on a nitride, was checked. As a rough test of energies, one molecule's ligand exchanges in r²SCAN+rVV10 released this share of a whole cycle's measured heat, which includes the film's condensation: 72% for Al₂O₃. RPBE has no dispersion term, so can put a state that dispersion binds, as it does a large adsorbed molecule, far too high. The methods' agreement is therefore also counted without it."], "members": [{"member": "Cu", "r²SCAN+rVV10": 0.09, "HSE06-D3(BJ)": 0.1, "rev-vdW-DF2": 0.12, "RPBE": 0.22, "ωB97M-V": 0.08}, {"member": "Ni", "note": "Its own record lists a doubt.", "r²SCAN+rVV10": 0.34, "HSE06-D3(BJ)": 0.14, "rev-vdW-DF2": 1.0, "RPBE": 0.81, "ωB97M-V": 0.2}], "agreement": {"margin": 0.03, "all methods but RPBE": {"on_each_member's_sign": {"agree": 2, "disagree": 0}, "on_each_pair's_order": {"agree": 1, "disagree": 0}}, "all methods": {"on_each_member's_sign": {"agree": 2, "disagree": 0}, "on_each_pair's_order": {"agree": 1, "disagree": 0}}, "HSE06-D3(BJ) against r²SCAN+rVV10": {"on_each_member's_sign": {"agree": 2, "disagree": 0}, "on_each_pair's_order": {"agree": 1, "disagree": 0}, "mean_difference": -0.095, "mean_absolute_difference_as_percent_of_the_mean_size": 48.8, "mean_absolute_difference_in_changes_between_members_as_percent_of_their_mean_size": 84.0}, "rev-vdW-DF2 against r²SCAN+rVV10": {"on_each_member's_sign": {"agree": 2, "disagree": 0}, "on_each_pair's_order": {"agree": 1, "disagree": 0}, "mean_difference": 0.345, "mean_absolute_difference_as_percent_of_the_mean_size": 160.5, "mean_absolute_difference_in_changes_between_members_as_percent_of_their_mean_size": 252.0}, "ωB97M-V against r²SCAN+rVV10": {"on_each_member's_sign": {"agree": 2, "disagree": 0}, "on_each_pair's_order": {"agree": 1, "disagree": 0}, "mean_difference": -0.075, "mean_absolute_difference_as_percent_of_the_mean_size": 34.9, "mean_absolute_difference_in_changes_between_members_as_percent_of_their_mean_size": 52.0}, "RPBE against r²SCAN+rVV10": {"on_each_member's_sign": {"agree": 2, "disagree": 0}, "on_each_pair's_order": {"agree": 1, "disagree": 0}, "mean_difference": 0.3, "mean_absolute_difference_as_percent_of_the_mean_size": 139.5, "mean_absolute_difference_in_changes_between_members_as_percent_of_their_mean_size": 136.0}}}, {"quantity": "the largest rise on the whole way from the reactants to the products, any desorption included, in eV", "methods_and_checks": ["Plane-wave PAW DFT on slabs in the DFT code, with no zero-point terms. A learned potential proposed the structures, r²SCAN+rVV10 converged them, and any other method is a single point on those. This sort of step missed our check against measurements. Against 4 measured apparent activation energies, of silanes with silica's OH and of water with Al–CH₃, with zero-point terms added, r²SCAN+rVV10 was off by 0.27 eV on average (31% of their mean size), and too low in 2. On the same structures the error was 0.26 eV (30%) in HSE06-D3(BJ), 0.28 eV (33%) in rev-vdW-DF2, 0.48 eV (56%) in RPBE. Of 5 differences over 0.3 eV between those cases, r²SCAN+rVV10 had the right sign in 3, and was off by 0.45 eV (55%) on average. One reference was measured in supercritical CO₂, and one is our slope through two measured rates. No barrier of a metal precursor, or on a nitride, was checked. As a rough test of energies, one molecule's ligand exchanges in r²SCAN+rVV10 released this share of a whole cycle's measured heat, which includes the film's condensation: 72% for Al₂O₃. RPBE has no dispersion term, so can put a state that dispersion binds, as it does a large adsorbed molecule, far too high. The methods' agreement is therefore also counted without it."], "members": [{"member": "Cu", "r²SCAN+rVV10": 1.63, "HSE06-D3(BJ)": 1.48, "rev-vdW-DF2": 1.53, "RPBE": 0.24, "ωB97M-V": 1.55}, {"member": "Ni", "note": "Its own record lists a doubt.", "r²SCAN+rVV10": 1.7, "HSE06-D3(BJ)": 1.42, "rev-vdW-DF2": 2.02, "RPBE": 0.81, "ωB97M-V": 1.7}], "agreement": {"margin": 0.03, "all methods but RPBE": {"on_each_member's_sign": {"agree": 2, "disagree": 0}, "on_each_pair's_order": {"agree": 0, "disagree": 1}}, "all methods": {"on_each_member's_sign": {"agree": 2, "disagree": 0}, "on_each_pair's_order": {"agree": 0, "disagree": 1}}, "HSE06-D3(BJ) against r²SCAN+rVV10": {"on_each_member's_sign": {"agree": 2, "disagree": 0}, "on_each_pair's_order": {"agree": 0, "disagree": 1}, "mean_difference": -0.215, "mean_absolute_difference_as_percent_of_the_mean_size": 12.9, "mean_absolute_difference_in_changes_between_members_as_percent_of_their_mean_size": 185.7}, "rev-vdW-DF2 against r²SCAN+rVV10": {"on_each_member's_sign": {"agree": 2, "disagree": 0}, "on_each_pair's_order": {"agree": 1, "disagree": 0}, "mean_difference": 0.11, "mean_absolute_difference_as_percent_of_the_mean_size": 12.6, "mean_absolute_difference_in_changes_between_members_as_percent_of_their_mean_size": 600.0}, "ωB97M-V against r²SCAN+rVV10": {"on_each_member's_sign": {"agree": 2, "disagree": 0}, "on_each_pair's_order": {"agree": 1, "disagree": 0}, "mean_difference": -0.04, "mean_absolute_difference_as_percent_of_the_mean_size": 2.4, "mean_absolute_difference_in_changes_between_members_as_percent_of_their_mean_size": 114.3}, "RPBE against r²SCAN+rVV10": {"on_each_member's_sign": {"agree": 2, "disagree": 0}, "on_each_pair's_order": {"agree": 1, "disagree": 0}, "mean_difference": -1.14, "mean_absolute_difference_as_percent_of_the_mean_size": 68.5, "mean_absolute_difference_in_changes_between_members_as_percent_of_their_mean_size": 714.3}}}, {"quantity": "the saddle's energy from the gas, in eV", "methods_and_checks": ["Plane-wave PAW DFT on slabs in the DFT code, with no zero-point terms. A learned potential proposed the structures, r²SCAN+rVV10 converged them, and any other method is a single point on those. This sort of step missed our check against measurements. Against 4 measured apparent activation energies, of silanes with silica's OH and of water with Al–CH₃, with zero-point terms added, r²SCAN+rVV10 was off by 0.27 eV on average (31% of their mean size), and too low in 2. On the same structures the error was 0.26 eV (30%) in HSE06-D3(BJ), 0.28 eV (33%) in rev-vdW-DF2, 0.48 eV (56%) in RPBE. Of 5 differences over 0.3 eV between those cases, r²SCAN+rVV10 had the right sign in 3, and was off by 0.45 eV (55%) on average. One reference was measured in supercritical CO₂, and one is our slope through two measured rates. No barrier of a metal precursor, or on a nitride, was checked. As a rough test of energies, one molecule's ligand exchanges in r²SCAN+rVV10 released this share of a whole cycle's measured heat, which includes the film's condensation: 72% for Al₂O₃. RPBE has no dispersion term, so can put a state that dispersion binds, as it does a large adsorbed molecule, far too high. The methods' agreement is therefore also counted without it."], "members": [{"member": "Cu", "r²SCAN+rVV10": -1.84, "HSE06-D3(BJ)": -1.87, "rev-vdW-DF2": -1.64, "RPBE": 0.03, "ωB97M-V": -1.83}, {"member": "Ni", "note": "Its own record lists a doubt.", "r²SCAN+rVV10": -1.46, "HSE06-D3(BJ)": -1.71, "rev-vdW-DF2": -0.65, "RPBE": 0.58, "ωB97M-V": -1.61}], "agreement": {"margin": 0.03, "all methods but RPBE": {"on_each_member's_sign": {"agree": 2, "disagree": 0}, "on_each_pair's_order": {"agree": 1, "disagree": 0}}, "all methods": {"on_each_member's_sign": {"agree": 0, "disagree": 1, "too_close_to_tell": 1}, "on_each_pair's_order": {"agree": 1, "disagree": 0}}, "HSE06-D3(BJ) against r²SCAN+rVV10": {"on_each_member's_sign": {"agree": 2, "disagree": 0}, "on_each_pair's_order": {"agree": 1, "disagree": 0}, "mean_difference": -0.14, "mean_absolute_difference_as_percent_of_the_mean_size": 8.5, "mean_absolute_difference_in_changes_between_members_as_percent_of_their_mean_size": 57.9}, "rev-vdW-DF2 against r²SCAN+rVV10": {"on_each_member's_sign": {"agree": 2, "disagree": 0}, "on_each_pair's_order": {"agree": 1, "disagree": 0}, "mean_difference": 0.505, "mean_absolute_difference_as_percent_of_the_mean_size": 30.6, "mean_absolute_difference_in_changes_between_members_as_percent_of_their_mean_size": 160.5}, "ωB97M-V against r²SCAN+rVV10": {"on_each_member's_sign": {"agree": 2, "disagree": 0}, "on_each_pair's_order": {"agree": 1, "disagree": 0}, "mean_difference": -0.07, "mean_absolute_difference_as_percent_of_the_mean_size": 4.8, "mean_absolute_difference_in_changes_between_members_as_percent_of_their_mean_size": 42.1}, "RPBE against r²SCAN+rVV10": {"on_each_member's_sign": {"agree": 0, "disagree": 1, "too_close_to_tell": 1}, "on_each_pair's_order": {"agree": 1, "disagree": 0}, "mean_difference": 1.96, "mean_absolute_difference_as_percent_of_the_mean_size": 118.5, "mean_absolute_difference_in_changes_between_members_as_percent_of_their_mean_size": 44.7}}}, {"quantity": "the adsorption energy, in eV", "methods_and_checks": ["Plane-wave PAW DFT on slabs in the DFT code, with no zero-point terms. A learned potential proposed the structures, r²SCAN+rVV10 converged them, and any other method is a single point on those. This sort of step missed our check against measurements. Against 4 measured apparent activation energies, of silanes with silica's OH and of water with Al–CH₃, with zero-point terms added, r²SCAN+rVV10 was off by 0.27 eV on average (31% of their mean size), and too low in 2. On the same structures the error was 0.26 eV (30%) in HSE06-D3(BJ), 0.28 eV (33%) in rev-vdW-DF2, 0.48 eV (56%) in RPBE. Of 5 differences over 0.3 eV between those cases, r²SCAN+rVV10 had the right sign in 3, and was off by 0.45 eV (55%) on average. One reference was measured in supercritical CO₂, and one is our slope through two measured rates. No barrier of a metal precursor, or on a nitride, was checked. As a rough test of energies, one molecule's ligand exchanges in r²SCAN+rVV10 released this share of a whole cycle's measured heat, which includes the film's condensation: 72% for Al₂O₃. RPBE has no dispersion term, so can put a state that dispersion binds, as it does a large adsorbed molecule, far too high. The methods' agreement is therefore also counted without it."], "members": [{"member": "Cu", "r²SCAN+rVV10": -1.93, "HSE06-D3(BJ)": -1.97, "rev-vdW-DF2": -1.76, "RPBE": -0.19, "ωB97M-V": -1.91}, {"member": "Ni", "note": "Its own record lists a doubt.", "r²SCAN+rVV10": -1.8, "HSE06-D3(BJ)": -1.85, "rev-vdW-DF2": -1.66, "RPBE": -0.23, "ωB97M-V": -1.81}], "agreement": {"margin": 0.03, "all methods but RPBE": {"on_each_member's_sign": {"agree": 2, "disagree": 0}, "on_each_pair's_order": {"agree": 1, "disagree": 0}}, "all methods": {"on_each_member's_sign": {"agree": 2, "disagree": 0}, "on_each_pair's_order": {"agree": 0, "disagree": 1}}, "HSE06-D3(BJ) against r²SCAN+rVV10": {"on_each_member's_sign": {"agree": 2, "disagree": 0}, "on_each_pair's_order": {"agree": 1, "disagree": 0}, "mean_difference": -0.045, "mean_absolute_difference_as_percent_of_the_mean_size": 2.4, "mean_absolute_difference_in_changes_between_members_as_percent_of_their_mean_size": 7.7}, "rev-vdW-DF2 against r²SCAN+rVV10": {"on_each_member's_sign": {"agree": 2, "disagree": 0}, "on_each_pair's_order": {"agree": 1, "disagree": 0}, "mean_difference": 0.155, "mean_absolute_difference_as_percent_of_the_mean_size": 8.3, "mean_absolute_difference_in_changes_between_members_as_percent_of_their_mean_size": 23.1}, "ωB97M-V against r²SCAN+rVV10": {"on_each_member's_sign": {"agree": 2, "disagree": 0}, "on_each_pair's_order": {"agree": 1, "disagree": 0}, "mean_difference": 0.005, "mean_absolute_difference_as_percent_of_the_mean_size": 0.8, "mean_absolute_difference_in_changes_between_members_as_percent_of_their_mean_size": 23.1}, "RPBE against r²SCAN+rVV10": {"on_each_member's_sign": {"agree": 2, "disagree": 0}, "on_each_pair's_order": {"agree": 0, "disagree": 1}, "mean_difference": 1.66, "mean_absolute_difference_as_percent_of_the_mean_size": 88.7, "mean_absolute_difference_in_changes_between_members_as_percent_of_their_mean_size": 130.8}}}, {"quantity": "the reaction energy, in eV", "methods_and_checks": ["Plane-wave PAW DFT on slabs in the DFT code, with no zero-point terms. A learned potential proposed the structures, r²SCAN+rVV10 converged them, and any other method is a single point on those. This sort of step missed our check against measurements. Against 4 measured apparent activation energies, of silanes with silica's OH and of water with Al–CH₃, with zero-point terms added, r²SCAN+rVV10 was off by 0.27 eV on average (31% of their mean size), and too low in 2. On the same structures the error was 0.26 eV (30%) in HSE06-D3(BJ), 0.28 eV (33%) in rev-vdW-DF2, 0.48 eV (56%) in RPBE. Of 5 differences over 0.3 eV between those cases, r²SCAN+rVV10 had the right sign in 3, and was off by 0.45 eV (55%) on average. One reference was measured in supercritical CO₂, and one is our slope through two measured rates. No barrier of a metal precursor, or on a nitride, was checked. As a rough test of energies, one molecule's ligand exchanges in r²SCAN+rVV10 released this share of a whole cycle's measured heat, which includes the film's condensation: 72% for Al₂O₃. RPBE has no dispersion term, so can put a state that dispersion binds, as it does a large adsorbed molecule, far too high. The methods' agreement is therefore also counted without it."], "members": [{"member": "Cu", "r²SCAN+rVV10": -0.6, "HSE06-D3(BJ)": -0.8, "rev-vdW-DF2": -0.5, "RPBE": -0.06, "ωB97M-V": -0.72}, {"member": "Ni", "note": "Its own record lists a doubt. In RPBE another of its products lies lower. The program warned of one of its states in rev-vdW-DF2.", "r²SCAN+rVV10": -0.29, "HSE06-D3(BJ)": -0.71, "rev-vdW-DF2": 0.22, "RPBE": 0.38, "ωB97M-V": -0.54}], "agreement": {"margin": 0.03, "all methods but RPBE": {"on_each_member's_sign": {"agree": 1, "disagree": 1}, "on_each_pair's_order": {"agree": 1, "disagree": 0}}, "all methods": {"on_each_member's_sign": {"agree": 1, "disagree": 1}, "on_each_pair's_order": {"agree": 1, "disagree": 0}}, "HSE06-D3(BJ) against r²SCAN+rVV10": {"on_each_member's_sign": {"agree": 2, "disagree": 0}, "on_each_pair's_order": {"agree": 1, "disagree": 0}, "mean_difference": -0.31, "mean_absolute_difference_as_percent_of_the_mean_size": 69.7, "mean_absolute_difference_in_changes_between_members_as_percent_of_their_mean_size": 71.0}, "rev-vdW-DF2 against r²SCAN+rVV10": {"on_each_member's_sign": {"agree": 1, "disagree": 1}, "on_each_pair's_order": {"agree": 1, "disagree": 0}, "mean_difference": 0.305, "mean_absolute_difference_as_percent_of_the_mean_size": 68.5, "mean_absolute_difference_in_changes_between_members_as_percent_of_their_mean_size": 132.3}, "ωB97M-V against r²SCAN+rVV10": {"on_each_member's_sign": {"agree": 2, "disagree": 0}, "on_each_pair's_order": {"agree": 1, "disagree": 0}, "mean_difference": -0.185, "mean_absolute_difference_as_percent_of_the_mean_size": 41.6, "mean_absolute_difference_in_changes_between_members_as_percent_of_their_mean_size": 41.9}, "RPBE against r²SCAN+rVV10": {"on_each_member's_sign": {"agree": 1, "disagree": 1}, "on_each_pair's_order": {"agree": 1, "disagree": 0}, "mean_difference": 0.605, "mean_absolute_difference_as_percent_of_the_mean_size": 136.0, "mean_absolute_difference_in_changes_between_members_as_percent_of_their_mean_size": 41.9}}}]}